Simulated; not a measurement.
{"step": "CHCHCHCHCH* → CHCHCHCHC* + H*", "face": "Ru(10-11)", "about": "Part of a network of reactions for the thermal atomic layer deposition of Ru on itself. The slab was cut from the crystal at rev-vdW-DF2's lattice (a = 2.711, c = 4.276 Å), and is 6.5 Å thick, with its lowest 50% of atoms held. In rev-vdW-DF2 its surface energy is 10% above that of the lowest face that was tried, (0001). In rev-vdW-DF2's tests of this slab with Cl, CO and an adatom, a finer k-mesh than the energies' moved an energy of adsorption by up to 0.02 eV (1.0%), a wider cell (where the site was the same) by 0.008 eV (0.4%), and more held layers by 0.09 eV (4.8%), where the percentages are of those energies' mean size.", "method": "Plane-wave PAW DFT in our DFT code. rev-vdW-DF2 made the structures and vibrations, from starts that learned potentials proposed, and r²SCAN+rVV10, optB88-vdW and RPBE are single points on those structures. optB88-vdW is close kin to rev-vdW-DF2, so their agreement shows little, and RPBE has no dispersion, so it binds large fragments too weakly. A star marks what is adsorbed. Each fragment is alone in its cell on a clean face, where a film that grows is crowded and rough. Energies are electronic, with no zero-point energy unless they say so. The slab is Ru56, with its lowest 28 atoms held, in a cell of 0.93 nm² by 22.5 Å, with a dipole correction. Its k-mesh is 2×2 shifted for structures and 3×3 for energies, which are extrapolated from a Gaussian smearing of 0.2 eV. Each energy had a search for lower electronic states. rev-vdW-DF2's also tested for a magnet, and the other methods have spin only where it found one. Wavenumbers are with the slab held still, so by the reduced mass the stretch of a bond to one of its atoms is too low, by up to about half where that atom is much the lighter. Reactants and products are each at their lowest found, and apart, from runs that aren't among those timed here. Atoms count as bonded within 1.22 times the sum of their covalent radii plus 0.1 Å, and hollows of different stacking aren't told apart.", "search": "The learned potential PET-MAD began 18 scans and 40 guesses with the bonds half made, and refined the lowest, which it also tried at 24 other places. Another learned potential climbed from 32 copies of the lowest tops. DFT tried 4 of the lowest paths, and a lower one may exist. Moves between sites and conformers are taken to be faster than the step. One calculator jumped between all these structures, which is the likely cause of any warning on its trajectory's energy.", "known_errors": ["Against 15 barriers of small molecules on Ru, Rh, Ir and NiAl, derived from measurements (three are those of functionals that match molecular beams, one of them RPBE), the mean absolute error was 0.41 eV (46% of the mean size) in rev-vdW-DF2, 0.50 (55%) in r²SCAN+rVV10, 0.35 (39%) in optB88-vdW and 0.16 (18%) in RPBE. On average rev-vdW-DF2 put the 7 from the gas 0.56 eV (77%) too low, the 5 splittings on the surface 0.29 eV (31%) too low and the 3 recombinations 0.28 eV (22%) too high. In rev-vdW-DF2, 29 differences between them of over 0.2 eV (0.87 on average) were 58% off, and 86% had the right sign. So rev-vdW-DF2 missed our pass mark (0.2 eV and 25%, with differences under 50% off and 85% right in sign). RPBE met it. Trends between faces are barely tested. No measured case had a halogen, a precursor or a large ligand, or was on Mo or a silicide.", "A random 162 steps were searched again on PET-MAD alone, about three times as hard and from another seed. In rev-vdW-DF2 its top was over 0.1 eV lower (about 14% of a typical barrier) in 24, and that much higher in 11. Only 10 of the lower ones were converged saddles that lead to the products, and those were at most 0.5 eV lower.", "As a test of the program alone, VASP made r²SCAN+rVV10 single points on the same structures for 1099 steps of smaller fragments without spin. Its barriers differed from our DFT code's by a mean 0.004 eV (0.6% of their mean size), and by at most 0.03."], "outcome": "The top is a saddle that was converged on DFT's forces, with a negative curvature along its mode. DFT relaxations from its two sides gave the structures before and after it. Those could stop at 0.05 eV/Å, so either may be a shelf and no true minimum.", "top_above_the_reactants_eV": {"rev-vdW-DF2": 0.24, "r²SCAN+rVV10": 0.26, "optB88-vdW": 0.28, "RPBE": 0.3, "range": "0.06 eV, 22% of their mean size (0.04 eV without RPBE)"}, "reaction_energy_eV": {"rev-vdW-DF2": -0.7, "r²SCAN+rVV10": -0.77, "optB88-vdW": -0.64, "RPBE": -0.63, "range": "0.14 eV, 20% of their mean size (0.13 eV without RPBE)", "signs": "agree"}, "rates": {"about": "By transition-state theory, at kT/h over the highest in free energy of the top and the two sides, with no tunnelling, diffusion or count of equivalent paths. Where two fragments meet, a constant is per site, and is to be multiplied by both coverages. The adsorbate's atoms vibrate harmonically on a rigid slab, with imaginary modes and those under 50 cm⁻¹ raised to that, which understates the entropy of what is loosely bound.", "°C": [200, 300, 400], "forward": {"rev-vdW-DF2_zero_point_change_to_the_top_eV": -0.09, "rev-vdW-DF2_prefactor_over_the_top_at_300_°C_per_s": "9.4e+12", "log10_rate_constant_per_s": {"rev-vdW-DF2": [11.3, 11.6, 11.9], "r²SCAN+rVV10": [11.1, 11.5, 11.7], "optB88-vdW": [10.9, 11.3, 11.6], "RPBE": [10.6, 11.1, 11.4], "range": [0.7, 0.5, 0.5], "range_without_RPBE": [0.4, 0.3, 0.3]}}, "backward": {"rev-vdW-DF2_zero_point_change_to_the_top_eV": -0.03, "rev-vdW-DF2_prefactor_over_the_top_at_300_°C_per_s": "1.1e+13", "log10_rate_constant_per_s": {"rev-vdW-DF2": [3.3, 5.0, 6.3], "r²SCAN+rVV10": [2.3, 4.2, 5.6], "optB88-vdW": [3.5, 5.2, 6.4], "RPBE": [3.3, 5.1, 6.3], "range": [1.2, 1.0, 0.8], "range_without_RPBE": [1.2, 1.0, 0.8]}}}, "in_rev-vdW-DF2": {"apart": {"CHCHCHCHCH*": "C to 3 Ru (×3); C to 1 Ru (×2); H to 1 Ru", "CHCHCHCHC*": "C to 4 Ru; C to 1 Ru (×3); C to 3 Ru", "H*": "H to 3 Ru"}, "along_the_path": {"before": {"eV_against_the_top_on_the_structures_mesh": -0.22, "parting_C1–H2_Å": 1.12, "bonded": "C to 2 Ru (×2); C to 1 Ru (×2); C to 3 Ru"}, "top": {"eV_against_the_top_on_the_structures_mesh": 0.0, "parting_C1–H2_Å": 1.49, "bonded": "C to 4 Ru; H to 1 Ru; C to 1 Ru (×3); C to 3 Ru"}, "after": {"eV_against_the_top_on_the_structures_mesh": -0.91, "parting_C1–H2_Å": 3.28, "bonded": "C to 4 Ru; H to 3 Ru; C to 1 Ru (×3); C to 3 Ru"}}, "at_the_top": {"bonds_to_the_slab_Å": {"C1–Ru(s)": [1.97, 2.1, 2.37, 2.48], "H2–Ru(s)": [1.71], "C3–Ru(s)": [2.27], "C5–Ru(s)": [2.25], "C7–Ru(s)": [2.18], "C9–Ru(s)": [2.05, 2.15, 2.26]}, "own_bonds_Å": {"C1–C3": 1.42, "C3–C5": 1.45, "C5–C7": 1.47, "C7–C9": 1.44}, "bader_charge_e": -1.0, "bader_charges_e": {"C1": -0.44, "C3": -0.12, "C5": -0.1, "C7": -0.09, "C9": -0.39}, "work_function_eV": {"clean": 5.2, "with_it": 4.42}, "d_band_centre_of_the_bonded_atoms_when_clean_eV": -1.38, "largest_move_of_a_slab_atom_Å": 0.14, "wavenumbers_cm-1": "759i 159 224 264 310 367 378 412 453 489 501 553 673 745 767 806 878 902 1027 1098 1169 1178 1305 1346 1356 1726 2606 2937 3011 3050", "structure_Å": "C1 0.00 0.00 1.01; H2 -1.00 0.85 1.71; C3 0.41 -1.11 1.79; H4 -0.32 -1.72 2.36; C5 1.82 -1.37 2.00; H6 2.06 -2.27 2.57; C7 2.81 -0.30 2.08; H8 3.56 -0.40 2.87; C9 2.62 0.98 1.44; H10 3.06 1.87 1.99; Ru(s) 1.37 1.07 -0.18; Ru(s) 1.37 -1.69 -0.18; Ru(s) -1.32 1.11 0.05; Ru(s) -1.34 -1.68 0.01; Ru(s) 3.66 -0.31 0.08; Ru(s) 3.57 2.47 0.03"}}, "run_times": ["a search for a fragment's poses with the learned potential PET-MAD (66 atoms): 422 s on 16 vCPUs (AMD EPYC).", "a search for a step's saddles with the learned potential PET-MAD (66 atoms): 330 s on 16 vCPUs (AMD EPYC).", "rev-vdW-DF2 search for a saddle and its ends in our DFT code, with the learned potential PET-MAD choosing the steps, 2 runs (66 atoms): 280 to 528 s each on 16 vCPUs (AMD EPYC).", "rev-vdW-DF2 relaxation of a slab in our DFT code (56 atoms): 27 s on 16 vCPUs (AMD EPYC).", "rev-vdW-DF2 single point on a slab in our DFT code, with a search for lower electronic states, 3 runs (56 to 66 atoms): 19 to 1,007 s each on 16 vCPUs (AMD EPYC, Intel Xeon).", "r²SCAN+rVV10 single point on a slab in our DFT code, with a search for lower electronic states, 2 runs (56 to 66 atoms): 134 to 155 s each on 16 vCPUs (AMD EPYC).", "optB88-vdW single point on a slab in our DFT code, with a search for lower electronic states, 2 runs (56 to 66 atoms): 45 to 63 s each on 16 vCPUs (AMD EPYC, Intel Xeon).", "RPBE single point on a slab in our DFT code, with a search for lower electronic states, 2 runs (56 to 66 atoms): 43 to 65 s each on 16 vCPUs (Intel Xeon).", "searches for saddles and their ends with a learned potential, and not DFT (66 atoms): 19 s on one shared H100.", "rev-vdW-DF2 force constants of an adsorbate by finite differences in our DFT code, 2 runs (66 atoms): 408 to 1,024 s each on 16 vCPUs (Intel Xeon)."]}